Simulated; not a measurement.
{"fragment": "Hf(N(CH3)2)Cp(NH)", "formula": "HfC7H12N2", "abbreviations": {"Cp": "cyclopentadienyl, C5H5"}, "face": "HfN(100)", "about": "Part of a network of reactions for the thermal atomic layer deposition of HfN on itself. The slab was cut from the crystal at rev-vdW-DF2's lattice (a = 4.529 Å), and is 6.9 Å thick, with its lowest 50% of atoms held and Hf and N outermost. In rev-vdW-DF2 it had the lowest surface energy of 6 endings with the film's own formula, of 6 low-index faces that aren't polar, each in its smallest cell. In rev-vdW-DF2's tests of this slab with Cl, CO and an adatom, a finer k-mesh than the energies' moved an energy of adsorption by up to 0.02 eV (1.1%), a wider cell (where the site was the same) by 0.01 eV (0.6%), and more held layers by 0.07 eV (3.0%), where the percentages are of those energies' mean size. Its low work function can bring the program's warning of density in the vacuum, but 7.5 Å more vacuum moved the energies of NH₃, NH₂ and Br by at most 0.001 eV (0.1% of their binding). Vibrations are taken on a rigid slab, so by the reduced mass the stretch of a bond to one of its N, other than H's, can be a quarter or more too low.", "method": "Plane-wave PAW DFT. rev-vdW-DF2 made the structures and vibrations, from starts that learned potentials proposed, and r²SCAN+rVV10, optB88-vdW and RPBE are single points on those structures. optB88-vdW is close kin to rev-vdW-DF2, so their agreement shows little, and RPBE has no dispersion, so it binds large fragments too weakly. A star marks what is adsorbed. Each fragment is alone in its cell on a clean face, where a film that grows is crowded and rough. Energies are electronic, with no zero-point energy unless they say so. The slab is Hf60N60, with its lowest 60 atoms held, in a cell of 1.54 nm² by 25 Å, with a dipole correction. Its k-mesh is 2×2 shifted for structures and 3×3 shifted for energies, which are extrapolated from a Gaussian smearing of 0.2 eV. Each energy had a search for lower electronic states. rev-vdW-DF2's also tested for a magnet, and the other methods have spin only where it found one. Free molecules and solids were relaxed in rev-vdW-DF2 too, in cells and meshes of their own, and each method has one cutoff for them and the slab. Atoms count as bonded within 1.22 times the sum of their covalent radii plus 0.1 Å, and hollows of different stacking aren't told apart. Wavenumbers are with the slab held still, so by the reduced mass the stretch of a bond to one of its atoms is too low, by up to about half where that atom is much the lighter.", "search": "The learned potential PET-MAD relaxed 112 starts, which were made by docking it at random sites. It then tried 96 changes to the lowest. Another learned potential relaxed 144 more starts. DFT relaxed 4 of the proposed structures.", "known_errors": ["Against 9 binding energies of H, O and small molecules on Ru, Rh and Ir, derived from measurements, the mean absolute error was 0.33 eV (29% of the mean size) in rev-vdW-DF2, 0.49 (43%) in r²SCAN+rVV10, 0.33 (29%) in optB88-vdW and 0.29 (25%) in RPBE. In rev-vdW-DF2, all of them were too strong. RPBE's error is mostly that of NH₃ and two alkanes, which it binds too weakly or not at all. In rev-vdW-DF2, 7 differences between them of over 0.2 eV (0.61 on average) were 25% off, and 100% had the right sign. So rev-vdW-DF2 missed our pass mark (0.2 eV and 25%, with differences under 50% off and 85% right in sign). Trends between faces are barely tested. No measured case had a halogen, a precursor or a large ligand, or was on Mo or a compound.", "In all 26 whole reactions that were checked against tabulated enthalpies (of metal halides, carbonyls and RuO₄), all four methods put the way from the gaseous precursor to the film too far uphill, by a mean 1.6 to 1.9 eV a molecule (47% to 57% of the mean size). Their spread doesn't show this error, and how it's shared among the steps is unknown.", "A random 75 early fragments were searched again, about three times as hard and from another seed. In rev-vdW-DF2 that found a state over 0.1 eV lower (3% of a mean formation energy) in 6 of them, by at most 0.8 eV. The larger ones among them had had about 50 to 65 starts on PET-MAD, where later ones have 112."], "first_starts_that_became_something_else_on_PET-MAD": {"HfH(cyclo[CCHCHCHCH])(N(CH3)2)(NH)*": 1, "Hf(cyclo[CCHCHCHCH])(N(CH3)2)(NH)* + H*": 1}, "formation_energy_eV": {"reaction": "Hf(solid) + 7 CH4(g) + 2 NH3(g) → Hf(N(CH3)2)Cp(NH)* + 11 H2(g)", "rev-vdW-DF2": 2.83, "r²SCAN+rVV10": 3.21, "optB88-vdW": 2.4, "RPBE": 5.87, "range": "3.47 eV, 97% of their mean size (0.81 eV without RPBE)", "signs": "agree"}, "in_rev-vdW-DF2": {"bonded": "Hf to 4 Hf and 1 N; N to 1 Hf (×2)", "bonds_to_the_slab_Å": {"Hf1–N(s)": [2.21], "Hf1–Hf(s)": [3.11, 3.18, 3.31, 3.31], "N6–Hf(s)": [2.31], "N21–Hf(s)": [2.09]}, "own_bonds_Å": {"Hf1–N6": 2.25, "C2–N6": 1.47, "N6–C7": 1.48, "Hf1–C11": 2.48, "Hf1–C13": 2.5, "C11–C13": 1.43, "Hf1–C15": 2.54, "C13–C15": 1.42, "Hf1–C17": 2.54, "C15–C17": 1.42, "Hf1–C19": 2.51, "C11–C19": 1.43, "C17–C19": 1.42, "Hf1–N21": 2.02}, "bader_charge_e": -0.6, "bader_charges_e": {"Hf1": 1.85, "C2": 0.31, "N6": -1.2, "C7": 0.29, "C11": -0.21, "C13": -0.14, "C15": -0.15, "C17": -0.15, "C19": -0.18, "N21": -1.42}, "work_function_eV": {"clean": 2.87, "with_it": 2.82}, "d_band_centre_of_the_bonded_atoms_when_clean_eV": 1.44, "largest_move_of_a_slab_atom_Å": 0.25, "wavenumbers_cm-1": "45 51 63 70 87 106 135 167 186 218 247 261 266 275 284 290 332 410 462 482 497 584 600 600 659 740 756 759 818 828 849 863 906 982 991 1022 1038 1048 1066 1097 1104 1115 1202 1235 1337 1352 1366 1392 1410 1412 1413 1427 1438 1449 2763 2818 2881 2884 2995 3029 3075 3111 3126 3141 3148 3430", "structure_Å": "Hf1 0.00 0.00 2.24; C2 0.33 3.14 2.85; H3 0.82 4.10 2.55; H4 0.34 3.13 3.96; H5 -0.71 3.16 2.50; N6 1.05 1.99 2.30; C7 2.39 1.97 2.93; H8 2.93 2.92 2.71; H9 2.32 1.88 4.03; H10 2.97 1.12 2.55; C11 -1.87 -1.33 3.19; H12 -2.43 -2.07 2.62; C13 -0.75 -1.58 4.03; H14 -0.22 -2.53 4.12; C15 -0.42 -0.38 4.71; H16 0.39 -0.24 5.42; C17 -1.35 0.62 4.30; H18 -1.37 1.65 4.65; C19 -2.25 0.04 3.37; H20 -3.11 0.53 2.92; N21 1.69 -1.11 2.18; H22 2.10 -1.67 2.93; Hf(s) 1.11 1.96 -0.01; Hf(s) 1.92 -1.20 0.11; Hf(s) -2.05 1.17 -0.08; Hf(s) -1.26 -1.99 -0.09; N(s) -0.03 -0.01 0.03"}, "run_times": ["a search for a fragment's poses with the learned potential PET-MAD (142 atoms): 1,361 s on 16 vCPUs (Intel Xeon).", "relaxations with a learned potential, and not DFT (142 atoms): 30 s on one shared H100.", "rev-vdW-DF2 relaxation of a slab, 5 runs (120 to 142 atoms): 125 to 2,457 s each on 16 vCPUs (AMD EPYC, Intel Xeon).", "a run of the DFT code that needed more memory, 2 runs (120 to 142 atoms): 375 to 1,107 s each on 16 vCPUs (AMD EPYC, Intel Xeon).", "rev-vdW-DF2 single point on a slab, with a search for lower electronic states, 2 runs (120 to 142 atoms): 928 to 1,387 s each on 32 vCPUs (AMD EPYC, Intel Xeon).", "r²SCAN+rVV10 single point on a slab, with a search for lower electronic states, 2 runs (120 to 142 atoms): 489 to 899 s each on 16 vCPUs (AMD EPYC, Intel Xeon).", "optB88-vdW single point on a slab, with a search for lower electronic states, 2 runs (120 to 142 atoms): 171 to 219 s each on 16 vCPUs (AMD EPYC).", "RPBE single point on a slab, with a search for lower electronic states, 2 runs (120 to 142 atoms): 162 to 219 s each on 16 vCPUs (AMD EPYC, Intel Xeon).", "rev-vdW-DF2 single point on a slab, with a search for lower electronic states (120 atoms): 70 s on 16 vCPUs (AMD EPYC).", "rev-vdW-DF2 force constants of an adsorbate by finite differences in the DFT code, 4 runs (142 atoms): 1,402 to 4,533 s each on 16 vCPUs (Intel Xeon)."]}